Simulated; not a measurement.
{"formula": "Ba3Pt8Zn", "space_group": "R3m", "property": "optical response and colour of a metal", "method": {"name": "r²SCAN", "program": "dft", "known_error": "In our tests on 21 metals, its reflectance near 633 nm missed the measured one by 4 percentage points in the median, but by 19 to 28 in copper, TiN and AuAl₂, and in an earlier test by 38 in VN."}, "notes": ["The spectrum is that of independent particles, without local fields or spin–orbit coupling. The free electrons' damping isn't calculated, but taken as 0.1 eV. The transitions between bands are smeared by 0.1 eV, and their lifetimes, which would smooth peaks and dips, are left out.", "A reflectance is a flat surface's at normal incidence, and the colour is that of its mirror reflection in daylight. They and ε are means over polarisations. The film is free-standing and has that mean ε, and the sunlight is AM1.5G. The sphere is far smaller than the wavelength, and a value for a range is a mean over photon energy.", "The lowest plasmon is taken as the first energy at which ε₁ rises through zero with an ε₂ under 2, or under 5 if that zero is sharp. The strongest peak of energy loss can lie far higher. Over 8 eV ε₁ often grazes zero, so the plasmon can be many eV wide, and another zero could have counted. Its energy hasn't been tested against measurement."], "caution": "The crystal's structure or ground state is in some doubt; see the notes after the results.", "structure": {"cell": {"a": 5.579, "c": 27.104}, "sites": [["Ba", "3a", 0, 0, 0], ["Ba", "3a", 0, 0, 0.1281], ["Ba", "3a", 0, 0, 0.5112], ["Pt", "3a", 0, 0, 0.3142], ["Pt", "3a", 0, 0, 0.8156], ["Pt", "9b", 0.1659, 0.8341, 0.9011], ["Pt", "9b", 0.1683, 0.8317, 0.3962], ["Zn", "3a", 0, 0, 0.6457]], "relaxed_in": "r²SCAN", "starting_structure": "a guess, made by putting other elements into a known structure and scaling its cell"}, "values": {"unscreened_plasma_energy_of_free_electrons_eV": 3.56, "least_unscreened_plasma_energy_over_polarisations_eV": 3.48, "polarisation_of_plasmon_and_onset": "none, as they are those of the mean ε", "lowest_plasmon_eV": 11.68, "interband_onset_eV": null, "reflectance_percent": {"450 nm": 49, "550 nm": 57, "633 nm": 57, "650 nm": 57}, "permittivity_at_633_nm": {"ε1": 1.4, "ε2": 26}, "interband_ε2": {"0.5 eV": 40, "0.75 eV": 30, "1 eV": 20, "1.25 eV": 16, "1.5 eV": 21, "2 eV": 25, "3 eV": 14, "5 eV": 7.4}, "colour_CIELAB": {"L*": 79, "a*": 0, "b*": 6, "C*": 6}, "sunlight_absorbed_by_an_opaque_piece_percent": 46, "daylight_through_a_10_nm_film_percent": 22, "width_of_hyperbolic_range_eV": 0.0, "absorption_of_a_small_sphere_in_water_um2_per_um3": {"400 to 700 nm": 15, "700 to 1350 nm": 5.1}, "mean_interband_ε2_from_800_to_2500_nm": 24}, "ground_state": {"method": "r²SCAN", "program": "dft", "energy_above_hull_meV_per_atom": 86, "magnetic_order": "none"}, "notes_on_the_results": {"notes": ["The free electrons' plasma energy is 3.56 eV (3.6 across c and 3.5 along c). The mean ε₁ first rises through zero at 1.04 eV, but with an ε₂ of 20 that is too damped to count as a plasmon. The lowest zero that is sharp, or has little loss, is the plasmon at 11.68 eV.", "Up to 8 eV, the mean ε₂ of the transitions between bands has a local peak of 29 at 1.8 eV. It is already over 1 at 0.3 eV, the lowest energy that is looked at, so no onset is given. A clear window, in which it stays under 1 just above the plasmon, is looked for only where the plasmon lies under 5 eV.", "The absorption of a small sphere of it in water has no strong, clear peak between 0.5 and 5 eV, but rises to 61 μm² per μm³ by 5 eV. The sphere's plasmon needs ε₁ near −3.5 and a small ε₂.", "From 6.20 eV to 6.47 eV, ε₁ is negative for one polarisation and positive for another, and that is the widest of several such stretches. But to count as hyperbolic it has to be larger in size than ε₂ in both, and no such range is 0.05 eV wide. Within that stretch it comes nearest at 6.36 eV, where ε is 0.10 + 5.8i across c and −0.11 + 5.5i along c.", "The remaining notes are on the crystal's structure and ground state.", "The crystal's relaxation moved far from the starting structure."]}, "run_times": {"this_property": ["r²SCAN single point with independent-particle optics (12 atoms, 256 k-points, 219 bands, k·p interpolation between the k-points): 2.2 min on 4 vCPUs (AMD EPYC)."]}}